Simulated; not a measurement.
{"film": "amorphous Ga₂O₃", "guest": "In", "method": "Plane-wave PAW DFT in our DFT code, at Γ, in fixed periodic cells with one added atom of the guest. Many starts were proposed by a learned potential, and r²SCAN found every structure here, with a cutoff of 330 eV, coarse grids and a held total spin. Energies are single points at those structures, with a free spin and the program's search for lower electronic states, in r²SCAN, r²SCAN+rVV10 and PBEsol at 570 eV, and in HSE06 and DD-PBE0 at 510 eV. (The cutoffs are smooth, and the program's warnings quote their upper ends, 10% higher.) Another method may prefer another site, spin or path than r²SCAN's. DD-PBE0 is PBE0 with 1/ε∞ of exact exchange, here 0.29. A full shell with a wide gap was tested for a magnetic state only in r²SCAN. There is no spin–orbit coupling, and no thermal or zero-point term. A cell's highest filled and lowest empty Kohn–Sham levels are given where they lie at the guest, shifted for its images, which can put them outside the gap.", "cells": "The film is modelled by 6 periodic cells, with no surface, which were chosen from 8 for a low energy and a wide gap. First the learned potential PET-MAD-S 1.6 quenched them from the melt at a median rate of about 50 K/ps, with springs to keep hot anions from pairing. r²SCAN, in an earlier build of our DFT code, then aged each by keeping whichever of over 100 local disturbances lowered it, and r²SCAN+rVV10 relaxed it to zero stress. This record uses 2 of them.", "check_against_measurements": "We found no measured energy of solution or charge level to check these against. Ten ions' bonds in silica, two silicate glasses and As₂Se₃ were a mean of 3.7% from those in X-ray absorption, and mostly too long, which missed our mark of 3%. The measured ions have compensating charges nearby, which these lack, and six are in a glass of another composition.", "known_errors": "Cells scatter by a median 0.14 eV, and in 10 trials another seed's first search moved the stablest energy by a mean of 0.15 eV (each about 6% of a typical one), and at worst by 0.65 eV. In cells four times as large, 9 energies at charge +1 moved by a mean of 0.02 eV (about 1%), 16 at +2 by 0.10 eV (2%), and 10 at higher charges by 0.25 eV (5%), and at worst by 0.53 eV. About a tenth of charged sites have a potential that is centred away from the guest, and can be further off. VASP's r²SCAN, at the same structures, differed from 21 energies of solution by a mean of 0.04 eV (1.5%). A search twice as hard found a site over 0.1 eV lower for 16 of 81 charges, and ended that much higher for 3. Real films have rarer and deeper sites, and other defects, than a few small cells do, and their density may differ.", "film_alone": {"atoms_in_a_cell": {"Ga": 42, "O": 63}, "density_g_per_cm3": 5.33, "r²SCAN_permittivity_at_Γ_as_a_median_of_three_cells": {"static": 11.27, "optical": 3.47}, "gap_at_Γ_eV": {"r²SCAN": 2.6, "r²SCAN+rVV10": 2.55, "PBEsol": 1.95, "HSE06": 3.78, "DD-PBE0": 4.93}}, "definitions": "An energy of solution is that of moving one atom from its own crystal (tetragonal In, relaxed in each semilocal method on a dense mesh), or from the vacuum, to the lowest site found in a cell. Any electrons go to or from the middle of that method's gap. A real contact sets another Fermi level, and each eV higher adds the charge × 1 eV, so a negative energy needn't mean that the metal dissolves. A charge is the whole cell's, and needn't be the guest's oxidation state. Its images are corrected by Kumagai and Oba's scheme. Charges from 0 to +3 were tried. A learned potential relaxed over 100 starts in a cell, in its voids and its bonds, and at each charge r²SCAN relaxed the lowest few and some others. In cell 1 r²SCAN also started from low sites found there for Mn, La and Au. In cell 2 r²SCAN also started from low sites found there for Ru, Co and Au. The guest replaces no atom, so a slow reaction with the film could end lower. A charge has values only if r²SCAN leaves no loose electron, hole or spin in the film in at least half of the cells, though the film's own bonds may take up or give a pair of electrons. A level under 0 or over the gap lies in a band. Two of the film's atoms count as bonded up to 0.33 Å over their covalent radii's sum, unless both are Si, Ge, B or P and they share two or more N, O or C neighbours. A bond is listed as broken or made only if their distance also changes by over 0.5 Å, and a metal's contacts with metals, Si or Ge aren't listed.", "references'_moments_μB": {"the_free_atom": 1.0}, "methods_agree_on": {"the_sign_from_its_crystal": true, "the_sign_from_the_free_atom": true}, "doubts": ["Some of these results are doubtful; see the notes after them."], "notes_on_the_results": {"doubts": ["At charge +1 in cell 1, in PBEsol, an electron lies in the film, away from the guest.", "At charge +1 in cell 1, the program questions the state or energy in HSE06 and DD-PBE0 (gap_may_close).", "At charge +1 in cell 2, in r²SCAN, r²SCAN+rVV10, PBEsol, HSE06 and DD-PBE0, an electron lies in the film, away from the guest.", "At charge +1 in cell 2, the program questions the state or energy in HSE06 and DD-PBE0 (gap_may_close)."]}, "run_times": ["the guest's starting places, by geometry alone, 2 runs: 11 s each on 4 vCPUs (Intel Xeon).", "relaxations with a learned potential, and not DFT, 16 runs (106 atoms): 5 to 26 s each on one shared H100.", "relaxations at each charge, in r²SCAN at the searches' cutoff, in our DFT code, 2 runs (106 atoms): 1,309 to 1,579 s each on 8 vCPUs (AMD EPYC 9755).", "relaxations at each charge, in r²SCAN at the searches' cutoff, in our DFT code, 6 runs (106 atoms): 25 to 330 s each on 4 vCPUs (AMD EPYC, AMD EPYC 9755).", "relaxations of the film with the guest taken out, in r²SCAN at the searches' cutoff, in our DFT code, 4 runs (105 atoms): 71 to 235 s each on 4 vCPUs (AMD EPYC, AMD EPYC 9755).", "single points in r²SCAN, with the search for lower states, in our DFT code, 4 runs (105 atoms): 85 to 123 s each on 8 vCPUs (AMD EPYC 9755).", "single points in r²SCAN, then r²SCAN+rVV10, then PBEsol, with the search for lower states, in our DFT code, 6 runs (105 to 106 atoms): 54 to 236 s each on 8 vCPUs (AMD EPYC, AMD EPYC 9755).", "single points in HSE06, then DD-PBE0, with the search for lower states, in our DFT code, 2 runs (105 atoms): 13 s each on one H200.", "single points in HSE06, then DD-PBE0, with the search for lower states, in our DFT code, 4 runs (106 atoms): 14 to 30 s each on one H100.", "the free atom in r²SCAN, in our DFT code (1 atoms): 252 s on 8 vCPUs (AMD EPYC).", "the free atom in r²SCAN+rVV10, in our DFT code (1 atoms): 210 s on 8 vCPUs (AMD EPYC).", "the free atom in PBEsol, in our DFT code (1 atoms): 164 s on 8 vCPUs (AMD EPYC).", "the free atom in HSE06, in our DFT code (1 atoms): 143 s on 8 vCPUs (AMD EPYC).", "the free atom in DD-PBE0, in our DFT code (1 atoms): 202 s on 8 vCPUs (AMD EPYC).", "the guest's own crystal, relaxed in r²SCAN, in our DFT code (1 atoms): 46 s on 8 vCPUs (AMD EPYC).", "the guest's own crystal, relaxed in r²SCAN+rVV10, in our DFT code (1 atoms): 32 s on 8 vCPUs (AMD EPYC).", "the guest's own crystal, relaxed in PBEsol, in our DFT code (1 atoms): 26 s on 8 vCPUs (AMD EPYC)."]}